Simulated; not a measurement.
{"formula": "BiCoO3", "space_group": "Pnma", "property": "infrared spectrum", "method": {"name": "r²SCAN+U (U = 2.3 eV on Co), from the harmonic vibrations at Γ and the Born charges, with those charges from Berry phases, and with the electronic permittivity in PBEsol+U (U = 3.32 eV on Co)", "program": "dft", "known_error": "In our tests of r²SCAN on 200 measured infrared and Raman lines of 41 crystals, half of the frequencies were within 1.6% and nine in ten within 7%, soft ones worst, but no intensity was compared with a measurement; none of those tests was on a magnet."}, "notes": ["By symmetry, the optical modes are 7Ag + 5B1g + 7B2g + 5B3g, seen in Raman spectra alone; 9B1u + 7B2u + 9B3u, seen in infrared spectra alone; and 8Au, seen in neither.", "Only a few kinds of bond are examined in naming a mode's motion, so it may also stretch others.", "The lines are at their harmonic, transverse frequencies, and a negative one is imaginary. Stability away from Γ wasn't calculated. Intensities are areas, averaged over directions and for a mole of the formula as it's written. A relative one has the largest as 100, and is null where symmetry forbids the line. Brackets give the direction of the field that is absorbed. Only the main shares of the kinetic energy are given.", "The values leave out spin–orbit coupling.", "The remaining notes are on the crystal's structure and ground state.", "In our tests on oxides, the gap in r²SCAN with a U missed measured ones by 0.5 eV on average, and was about as often too wide as too narrow.", "r²SCAN+U can choose the wrong magnetic order, or give one to a crystal that really has none."], "caution": "The crystal's structure or ground state is in some doubt; see the notes after the results.", "values": {"infrared_active_lines": 25, "strongest_line_cm-1": null, "as_calculated_for_the_unstable_structure": {"strongest_line_cm-1": 105, "its_intensity_km_per_mol": 1136, "total_intensity_km_per_mol": 7172, "highest_polar_longitudinal_frequency_cm-1": 568, "lines": [{"frequency_cm-1": -37, "symmetry": "B2u (∥ b)", "relative_intensity": 68, "raman_active": false, "kinetic_energy": "O 61%, Bi 27%"}, {"frequency_cm-1": 49, "symmetry": "B3g", "relative_intensity": null, "raman_active": true, "kinetic_energy": "Bi 90%"}, {"frequency_cm-1": 52, "symmetry": "Au", "relative_intensity": null, "raman_active": false, "kinetic_energy": "Bi 97%"}, {"frequency_cm-1": 65, "symmetry": "B1u (∥ c)", "relative_intensity": 15, "raman_active": false, "kinetic_energy": "Bi 65%, O 19%, Co 16%"}, {"frequency_cm-1": 69, "symmetry": "B2g", "relative_intensity": null, "raman_active": true, "kinetic_energy": "Bi 98%"}, {"frequency_cm-1": 72, "symmetry": "Ag", "relative_intensity": null, "raman_active": true, "kinetic_energy": "Bi 99%"}, {"frequency_cm-1": 78, "symmetry": "B3u (∥ a)", "relative_intensity": 0, "raman_active": false, "kinetic_energy": "Bi 81%, Co 16%"}, {"frequency_cm-1": 95, "symmetry": "Ag", "relative_intensity": null, "raman_active": true, "kinetic_energy": "Bi 88%"}, {"frequency_cm-1": 100, "symmetry": "B1u (∥ c)", "relative_intensity": 31, "raman_active": false, "kinetic_energy": "Bi 49%, O 38%"}, {"frequency_cm-1": 102, "symmetry": "B2g", "relative_intensity": null, "raman_active": true, "kinetic_energy": "Bi 96%"}, {"frequency_cm-1": 105, "symmetry": "B3u (∥ a)", "relative_intensity": 100, "raman_active": false, "kinetic_energy": "O 58%, Bi 28%"}, {"frequency_cm-1": 126, "symmetry": "B1g", "relative_intensity": null, "raman_active": true, "kinetic_energy": "Bi 92%"}, {"frequency_cm-1": 128, "symmetry": "Au", "relative_intensity": null, "raman_active": false, "kinetic_energy": "O 56%, Co 42%"}, {"frequency_cm-1": 163, "symmetry": "B2u (∥ b)", "relative_intensity": 0, "raman_active": false, "kinetic_energy": "Co 84%"}, {"frequency_cm-1": 192, "symmetry": "B1g", "relative_intensity": null, "raman_active": true, "kinetic_energy": "O 97%"}, {"frequency_cm-1": 193, "symmetry": "Au", "relative_intensity": null, "raman_active": false, "kinetic_energy": "Co 90%"}, {"frequency_cm-1": 199, "symmetry": "B3u (∥ a)", "relative_intensity": 48, "raman_active": false, "kinetic_energy": "Co 65%, O 29%"}, {"frequency_cm-1": 207, "symmetry": "Ag", "relative_intensity": null, "raman_active": true, "kinetic_energy": "O 91%"}, {"frequency_cm-1": 209, "symmetry": "B1u (∥ c)", "relative_intensity": 37, "raman_active": false, "kinetic_energy": "Co 49%, O 47%"}, {"frequency_cm-1": 219, "symmetry": "Au", "relative_intensity": null, "raman_active": false, "kinetic_energy": "Co 51%, O 49%"}, {"frequency_cm-1": 228, "symmetry": "B3u (∥ a)", "relative_intensity": 40, "raman_active": false, "kinetic_energy": "Co 69%, O 27%"}, {"frequency_cm-1": 234, "symmetry": "B1u (∥ c)", "relative_intensity": 7, "raman_active": false, "kinetic_energy": "O 55%, Co 45%"}, {"frequency_cm-1": 234, "symmetry": "B2g", "relative_intensity": null, "raman_active": true, "kinetic_energy": "O 97%"}, {"frequency_cm-1": 242, "symmetry": "B2u (∥ b)", "relative_intensity": 1, "raman_active": false, "kinetic_energy": "Co 71%, O 25%"}, {"frequency_cm-1": 250, "symmetry": "Au", "relative_intensity": null, "raman_active": false, "kinetic_energy": "O 79%, Co 20%", "motion": "stretches Co–O"}, {"frequency_cm-1": 255, "symmetry": "B2u (∥ b)", "relative_intensity": 44, "raman_active": false, "kinetic_energy": "Co 75%, O 23%"}, {"frequency_cm-1": 259, "symmetry": "B3g", "relative_intensity": null, "raman_active": true, "kinetic_energy": "O 90%"}, {"frequency_cm-1": 272, "symmetry": "Ag", "relative_intensity": null, "raman_active": true, "kinetic_energy": "O 98%"}, {"frequency_cm-1": 278, "symmetry": "B3u (∥ a)", "relative_intensity": 21, "raman_active": false, "kinetic_energy": "Co 69%, O 18%"}, {"frequency_cm-1": 283, "symmetry": "B1u (∥ c)", "relative_intensity": 9, "raman_active": false, "kinetic_energy": "Co 69%, O 30%"}, {"frequency_cm-1": 287, "symmetry": "B1u (∥ c)", "relative_intensity": 2, "raman_active": false, "kinetic_energy": "Co 62%, O 29%"}, {"frequency_cm-1": 290, "symmetry": "Au", "relative_intensity": null, "raman_active": false, "kinetic_energy": "Co 85%"}, {"frequency_cm-1": 309, "symmetry": "B1g", "relative_intensity": null, "raman_active": true, "kinetic_energy": "O 98%"}, {"frequency_cm-1": 309, "symmetry": "Ag", "relative_intensity": null, "raman_active": true, "kinetic_energy": "O 99%"}, {"frequency_cm-1": 313, "symmetry": "B3u (∥ a)", "relative_intensity": 4, "raman_active": false, "kinetic_energy": "O 80%, Co 19%"}, {"frequency_cm-1": 324, "symmetry": "B2u (∥ b)", "relative_intensity": 45, "raman_active": false, "kinetic_energy": "O 72%, Co 28%", "motion": "stretches Co–O"}, {"frequency_cm-1": 333, "symmetry": "B2g", "relative_intensity": null, "raman_active": true, "kinetic_energy": "O 99%"}, {"frequency_cm-1": 341, "symmetry": "B1u (∥ c)", "relative_intensity": 59, "raman_active": false, "kinetic_energy": "O 73%, Co 23%"}, {"frequency_cm-1": 361, "symmetry": "B2g", "relative_intensity": null, "raman_active": true, "kinetic_energy": "O 99%"}, {"frequency_cm-1": 362, "symmetry": "B1g", "relative_intensity": null, "raman_active": true, "kinetic_energy": "O 99%", "motion": "stretches Co–O"}, {"frequency_cm-1": 379, "symmetry": "B3g", "relative_intensity": null, "raman_active": true, "kinetic_energy": "O 100%", "motion": "stretches Co–O"}, {"frequency_cm-1": 389, "symmetry": "Ag", "relative_intensity": null, "raman_active": true, "kinetic_energy": "O 99%"}, {"frequency_cm-1": 393, "symmetry": "B3u (∥ a)", "relative_intensity": 6, "raman_active": false, "kinetic_energy": "O 94%"}, {"frequency_cm-1": 405, "symmetry": "B3g", "relative_intensity": null, "raman_active": true, "kinetic_energy": "O 100%", "motion": "stretches Co–O"}, {"frequency_cm-1": 425, "symmetry": "Ag", "relative_intensity": null, "raman_active": true, "kinetic_energy": "O 100%", "motion": "stretches Co–O"}, {"frequency_cm-1": 439, "symmetry": "Au", "relative_intensity": null, "raman_active": false, "kinetic_energy": "O 94%", "motion": "stretches Co–O"}, {"frequency_cm-1": 442, "symmetry": "B1u (∥ c)", "relative_intensity": 7, "raman_active": false, "kinetic_energy": "O 95%"}, {"frequency_cm-1": 461, "symmetry": "B2u (∥ b)", "relative_intensity": 4, "raman_active": false, "kinetic_energy": "O 95%", "motion": "stretches Co–O"}, {"frequency_cm-1": 464, "symmetry": "B3u (∥ a)", "relative_intensity": 0, "raman_active": false, "kinetic_energy": "O 86%"}, {"frequency_cm-1": 468, "symmetry": "B2g", "relative_intensity": null, "raman_active": true, "kinetic_energy": "O 100%"}, {"frequency_cm-1": 498, "symmetry": "Au", "relative_intensity": null, "raman_active": false, "kinetic_energy": "O 95%", "motion": "stretches Co–O"}, {"frequency_cm-1": 498, "symmetry": "B2u (∥ b)", "relative_intensity": 7, "raman_active": false, "kinetic_energy": "O 94%", "motion": "stretches Co–O"}, {"frequency_cm-1": 501, "symmetry": "B3u (∥ a)", "relative_intensity": 58, "raman_active": false, "kinetic_energy": "O 89%", "motion": "stretches Co–O"}, {"frequency_cm-1": 501, "symmetry": "B1u (∥ c)", "relative_intensity": 19, "raman_active": false, "kinetic_energy": "O 98%", "motion": "stretches Co–O"}, {"frequency_cm-1": 537, "symmetry": "B1g", "relative_intensity": null, "raman_active": true, "kinetic_energy": "O 99%", "motion": "stretches Co–O"}, {"frequency_cm-1": 584, "symmetry": "B2g", "relative_intensity": null, "raman_active": true, "kinetic_energy": "O 100%", "motion": "stretches Co–O"}, {"frequency_cm-1": 601, "symmetry": "B3g", "relative_intensity": null, "raman_active": true, "kinetic_energy": "O 100%", "motion": "stretches Co–O"}]}}, "structure": {"cell": {"a": 5.529, "b": 7.914, "c": 5.389}, "sites": [["Bi", "4c", 0.0486, 0.25, 0.4982], ["Co", "4a", 0, 0, 0], ["O", "4c", 0.4695, 0.25, 0.5957], ["O", "8d", 0.2078, 0.5405, 0.6813]], "relaxed_in": "r²SCAN+U (U = 2.3 eV on Co)", "starting_structure": "a calculated one from the Materials Project"}, "ground_state": {"method": "r²SCAN+U", "program": "dft", "energy_above_hull_meV_per_atom": 102, "magnetic_order": "antiferromagnetic", "kind_of_order_is_decided_in_this_method": false}, "notes_on_the_results": {"notes": ["HSE06 gave no electronic permittivity. The electrons settled in another magnetic state. So PBEsol stood in for HSE06, with a U of 3.32 eV on Co. In our tests PBEsol+U's value was 8 to 34% above HSE06's in seven magnets, and 81% in one with a narrow gap, so it doesn't compare well with another crystal's in HSE06.", "No line or strength counts as a value, since the structure is unstable.", "The Born charges, as means over directions and each element's atoms, are 5.16 for Bi, 4.36 for Co and −3.18 for O. A line's dipole needn't follow from the mean Born charges, since their principal values run from 3.44 to 5.91 for Co and from −4.29 to −2.34 for O.", "An imaginary frequency means that in r²SCAN+U the crystal would distort along that vibration. Moving the atoms along the vibration at 37i cm⁻¹ would lower the space group to Pna2_1.", "The remaining notes are on the crystal's structure and ground state.", "Another structure of this formula, one from the Materials Project in space group P4mm, lies 59 meV per atom below the crystal."]}, "run_times": {"this_property": ["r²SCAN+U finite-difference Γ-point phonons with their ground state, 2 runs (20 atoms, spin-polarised): 32 min (96 k-points) and 1.9 h (392 k-points) on 16 vCPUs (AMD EPYC).", "r²SCAN+U single point with Berry-phase polarisation, 18 runs (20 atoms, 245 k-points, spin-polarised): 2.2 to 11 min each on 16 vCPUs, summing to 99 min.", "HSE06 single point, 2 runs (20 atoms, 36 k-points, spin-polarised): 9.1 to 51 min each on 16 vCPUs (AMD EPYC).", "HSE06 DFPT permittivity and Born charges with their ground state (20 atoms, 36 k-points, spin-polarised): 73 min on 32 vCPUs (AMD EPYC).", "PBEsol+U single point, 4 runs (20 atoms, spin-polarised): from 10 s (24 k-points, light settings) to 25 s (36 k-points) on 4 vCPUs (AMD EPYC), summing to 67 s.", "PBEsol+U single point (20 atoms, 180 k-points, spin-polarised): 15 s on 16 vCPUs (AMD EPYC).", "PBEsol+U search for the lowest filling of the orbitals, 2 runs (20 atoms, 18 k-points, spin-polarised, light settings): 15 to 57 s each on 4 vCPUs (AMD EPYC).", "PBEsol+U single point with band energies, 2 runs (20 atoms, 180 k-points, spin-polarised): 21 s (bands at 41 k-points) and 33 s (bands at 183 k-points) on 16 vCPUs (AMD EPYC).", "PBEsol+U DFPT permittivity and Born charges with their ground state (20 atoms, 180 k-points, 720-point k-mesh for the field's response in a reduced basis, spin-polarised): 12 min on 32 vCPUs (AMD EPYC).", "Together these used 127 vCPU-hours."]}}